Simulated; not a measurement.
{"formula": "K6Si2OS6", "space_group": "P2_1/c", "property": "refractive index and optical absorption", "method": {"name": "r²SCAN+rVV10 by independent particles, moved to HSE06's gap, without excitons, local fields, phonons or spin–orbit coupling", "program": "dft", "known_error": "In our tests on 54 crystals with direct gaps over 1.2 eV, it missed the refractive index measured below the gap by 3% on average, while Abbe numbers were about a quarter too high, and absorption near the edge was often only half the measured."}, "notes": ["The remaining notes are on the crystal's structure and ground state.", "The gap in r²SCAN+rVV10 is typically 20 to 30% too narrow, by our tests."], "values": {"refractive_index_at_long_wavelengths": 1.84, "electronic_permittivity": 3.39, "refractive_index_at_589_nm": 1.89, "refractive_index_at_589_nm_by_polarisation": {"at 42° from a": 1.81, "at 21° from c": 1.93, "along b": 1.93}, "birefringence_at_long_wavelengths": 0.106, "birefringence_at_589_nm": 0.121, "abbe_number": 26, "onset_of_direct_absorption_at_1_per_μm_eV": 4.68, "onset_above_band_gap_eV": 0.23, "onset_of_direct_absorption_at_10_per_μm_eV": 5.3, "direct_absorption_at_589_nm_per_μm": 0, "efficiency_of_an_ideal_solar_cell_0.5_μm_thick_by_direct_absorption_percent": 0.0}, "structure": {"cell": {"a": 8.623, "b": 11.625, "c": 8.285, "beta": 111.44}, "sites": [["K", "4e", 0.0494, 0.2195, 0.6916], ["K", "4e", 0.2692, 0.5629, 0.2821], ["K", "4e", 0.4954, 0.1707, 0.4892], ["Si", "4e", 0.1851, 0.5106, 0.6508], ["O", "2a", 0, 0, 0], ["S", "4e", 0.1623, 0.0237, 0.3925], ["S", "4e", 0.259, 0.682, 0.6312], ["S", "4e", 0.3313, 0.1161, 0.0885]], "relaxed_in": "r²SCAN+rVV10", "starting_structure": "a calculated one from the Materials Project"}, "ground_state": {"method": "r²SCAN+rVV10", "program": "dft", "energy_above_hull_meV_per_atom": 0, "magnetic_order": "none"}, "notes_on_the_results": {"notes": ["Every transition is moved up by 0.61 eV, which makes the least direct gap 4.45 eV, as in HSE06. That is also its band gap.", "The transition across r²SCAN+rVV10's least direct gap, at Γ, is forbidden or nearly so: its Kane energy 2|p|²/m is under 0.01 eV. The first transition at that point whose mean Kane energy is 1 eV or more lies 0.19 eV higher.", "Some polarisation reaches 1 per μm at 4.63 eV, and at 5.11 eV all of them do, a spread of 0.48 eV. The first polarisation lies along b and the last at 56° from c, 90° apart.", "Up to 11 eV, the mean ε₂, smoothed, has a peak of 5.5 at 7.5 eV.", "The onsets share the error of HSE06's gap. In our tests on crystals other than halides to which it gave 4 to 6 eV, HSE06 missed 14 measured band gaps by 0.4 eV on average, nearly always too narrow, and 28 edges of absorption by as much, either way."]}, "run_times": {"this_property": ["HSE06 single point with band energies (30 atoms, 8 k-points, bands at 4 k-points): 31 s on 32 vCPUs (AMD EPYC).", "r²SCAN+rVV10 single point with independent-particle optics, 2 runs (30 atoms, 24 k-points): 48 s (1 k-point for the optics, 69 empty bands) and 16 min (139 empty bands) on 16 vCPUs.", "Together these used 4.8 vCPU-hours."]}}